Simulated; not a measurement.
{"formula": "HfZrGe2O8", "space_group": "I-4m2", "property": "Seebeck coefficient against doping and temperature", "of": {"carriers": "electrons"}, "method": {"name": "Boltzmann equation at a constant relaxation time, on HSE06's bands with spin–orbit coupling, as our own script fitted them to its levels and r²SCAN's", "program": "The DFT code and BoltzTraP2 26.3.1", "known_error": "In our only tests with gaps over 1 eV in r²SCAN, on three oxides and TiCoSb, whose gaps reach 2.2 eV, it fell short of all 14 measured coefficients, typically by a third."}, "notes": ["BoltzTraP2 interpolated the bands from 146 k-points that symmetry leaves distinct, and misses further points near the edges by about 2 meV.", "Each mass is that of one parabolic band with as many electrons and the same conductivity or Seebeck coefficient.", "The values without an axis are for grains of all orientations side by side.", "While one sign of carrier conducts, the coefficient depends on how the relaxation time changes with energy, and not on its length. The second set of values has scattering in proportion to the density of states, which in doped crystals missed measurements by more, nearly always falling short, and sometimes had the wrong sign.", "Doping only moves the Fermi level in the static crystal's bands, which is crude at 10²¹ per cm³. Phonon drag and polarons are left out, and whether the crystal can be so doped or so heated isn't calculated.", "The remaining notes are on the crystal's structure and ground state.", "The gap in r²SCAN is typically 20 to 30% too narrow, by our tests."], "values": {"net_doping_per_cm3": [1e+18, 1e+19, 1e+20, 1e+21], "seebeck_coefficient_microvolt_per_K": {"300 K": [-414, -222, -74, -41], "600 K": [-508, -312, -139, -72], "900 K": [-576, -380, -200, -102]}, "seebeck_coefficient_with_scattering_by_density_of_states_microvolt_per_K": {"300 K": [-360, -175, -41, 66], "600 K": [-450, -255, -84, 45], "900 K": [-504, -307, -124, 21]}, "seebeck_coefficient_by_axis_microvolt_per_K": {"a": {"300 K": [-412, -221, -73, -50], "600 K": [-505, -309, -136, -84], "900 K": [-576, -379, -201, -116]}, "c": {"300 K": [-416, -224, -77, -31], "600 K": [-511, -316, -142, -58], "900 K": [-577, -380, -199, -84]}}, "conductivity_over_relaxation_time_1e18_per_ohm_m_s": {"300 K": [0.051, 0.51, 4.6, 28], "600 K": [0.047, 0.47, 4.3, 25], "900 K": [0.041, 0.4, 3.7, 22]}, "conductivity_over_relaxation_time_by_axis_1e18_per_ohm_m_s": {"a": {"300 K": [0.044, 0.43, 3.9, 22], "600 K": [0.04, 0.39, 3.6, 21], "900 K": [0.034, 0.34, 3.1, 19]}, "c": {"300 K": [0.066, 0.65, 6.1, 39], "600 K": [0.062, 0.62, 5.8, 34], "900 K": [0.054, 0.54, 5.0, 29]}}, "fermi_level_above_the_conduction_band_bottom_eV": {"300 K": [-0.06, 0.01, 0.13, 0.43], "600 K": [-0.18, -0.05, 0.11, 0.4], "900 K": [-0.32, -0.14, 0.07, 0.35]}, "conductivity_mass_in_electron_masses": {"300 K": [0.55, 0.56, 0.61, 1.0], "600 K": [0.6, 0.6, 0.65, 1.1], "900 K": [0.69, 0.7, 0.76, 1.3]}, "seebeck_mass_in_electron_masses": {"300 K": [0.54, 0.54, 0.55, 1.4], "600 K": [0.56, 0.56, 0.59, 1.2], "900 K": [0.63, 0.64, 0.69, 1.2]}, "highest_power_factor_over_relaxation_time_1e10_W_per_m_K2_s": {"300 K": 4.7, "600 K": 13, "900 K": 23}, "doping_at_that_power_factor_per_cm3": {"300 K": 1e+21, "600 K": 1e+21, "900 K": 1e+21}, "seebeck_coefficient_at_that_power_factor_microvolt_per_K": {"300 K": -41, "600 K": -72, "900 K": -102}, "with_a_coefficient_of_at_least_100_microvolt_per_K": {"highest_power_factor_over_relaxation_time_1e10_W_per_m_K2_s": {"300 K": 3.0, "600 K": 8.3}, "doping_at_that_power_factor_per_cm3": {"300 K": 3e+19, "600 K": 1e+20}, "seebeck_coefficient_at_that_power_factor_microvolt_per_K": {"300 K": -138, "600 K": -121}}, "gap_of_these_bands_eV": 6.29}, "structure": {"cell": {"a": 6.692, "c": 6.266}, "sites": [["Hf", "2a", 0, 0, 0], ["Zr", "2c", 0, 0.5, 0.25], ["Ge", "2b", 0, 0, 0.5], ["Ge", "2d", 0, 0.5, 0.75], ["O", "8i", 0.1867, 0, 0.6937], ["O", "8i", 0.3117, 0, 0.0579]], "relaxed_in": "r²SCAN", "starting_structure": "a calculated one from the Alexandria database"}, "ground_state": {"method": "r²SCAN", "program": "dft", "energy_above_hull_meV_per_atom": 21, "magnetic_order": "none"}, "notes_on_the_results": {"notes": ["The bands are r²SCAN's, corrected by a fit to HSE06's own levels at 37 k-points. Near the edges the fit misses a point that is left out of it by about 6 meV, on average.", "The bands have a gap of 6.29 eV, against a gap of 5.10 eV in r²SCAN with spin–orbit coupling.", "Within 0.3 eV of their bottom, the conduction bands have minima at Γ (one valley).", "The highest power factor is sought among the dopings of 10¹⁷ to 10²¹ per cm³ that give the coefficient the carriers' own sign, and leave the Fermi level within 0.5 eV of the gap. At 300, 600 and 900 K it is still rising at one of those limits. At 300 and 600 K its coefficient is under 100 μV/K in size, so the carriers' own conduction of heat would leave a poor thermoelectric."]}, "run_times": {"this_property": ["r²SCAN+SOC single point with band energies, 5 runs (12 atoms, 4×4×4 k-mesh): from 13 s (bands at 18 k-points) to 50 s (bands at 95 k-points) on 16 vCPUs (Intel Xeon), summing to 1.9 min.", "r²SCAN+SOC single point with band energies (12 atoms, 4×4×4 k-mesh, bands at 6 k-points): 37 s on 4 vCPUs (Intel Xeon).", "Gaussian-process model of a hybrid's correction to the bands, 3 runs: 2 s each on 4 vCPUs (AMD EPYC), summing to 6 s.", "HSE06+SOC single point with band energies, 2 runs (12 atoms, 3×3×3 k-mesh, light settings): 1.8 min (bands at 13 k-points) and 2.4 min (bands at 18 k-points) on 16 vCPUs (Intel Xeon).", "BoltzTraP2, band interpolation and Boltzmann transport (12 atoms, 24 bands, 146 irreducible k-points): 11 s on 4 vCPUs (AMD EPYC).", "BoltzTraP2, band interpolation and search for valleys (12 atoms, 24 bands, 146 irreducible k-points): 4 s on 4 vCPUs (AMD EPYC).", "Together these used 1.7 vCPU-hours."]}}